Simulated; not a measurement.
{"formula": "YAg3P2S8", "space_group": "C2/c", "property": "relaxed structure and formation energy", "method": {"name": "r²SCAN", "program": "dft", "known_error": "On compounds other than oxides and halides in our tests, it missed measured formation enthalpies by 0.06 eV per atom and volumes by 1.6% on average. Its competing phases and elements may have used any of our builds. Put on one zero, their energies agreed within 0.13 meV per atom in nine of ten, but about one magnetic run in fifty ended in another state."}, "notes": ["A learned potential took the relaxation's first steps, and DFT finished it. No distortion of lower symmetry was looked for, except any that an order of spins or orbitals brings, so the crystal may be unstable against one.", "The hull is built from a list of measured and predicted phases of these elements, in the same method. Most of those were relaxed by a learned potential and then loosely by DFT, which in a few left the potential's cell as it was.", "In our tests the cohesive energies of 22 transition metals missed by 0.4 eV per atom on average, and a compound carries its elements' errors in proportion.", "A label such as Ag1 counts that element's sites, in the structure's order.", "Our list of phases has no other structure of this formula, so none was compared.", "r²SCAN puts Cu's and Ag's filled d levels too high, so such a compound's gap is typically 0.6 to 1.1 eV too narrow, and can close."], "values": {"formation_energy_eV_per_atom": -0.679, "energy_above_hull_meV_per_atom": 0, "cohesive_energy_eV_per_atom": 3.76, "band_gap_eV": 2.28, "gap_is_direct": false, "least_direct_gap_eV": 2.33, "density_g_per_cm3": 3.89, "volume_Å3_per_atom": 22.28, "magnetic_order": "none", "dimensions_of_bonding": 3, "is_polar": false, "nearest_neighbours_Å": {"P–S": 2.03, "Ag–S": 2.54, "Y–S": 2.77}, "neighbours": {"Ag1": "4 S (2 at 2.54 and 2 at 2.72 Å) and 2 Ag at 2.97 Å [AgS₄, with angles of 86, 96, 128 and 131°]", "Ag2": "4 S at 2.59 to 2.68 Å and 1 Ag at 2.97 Å [AgS₄, with angles of 91 to 132°]", "Y": "8 S at 2.77 to 3.10 Å [YS₈ triangular dodecahedron]", "P": "4 S at 2.03 to 2.08 Å", "S1": "1 P at 2.08 Å, 1 Ag at 2.61 Å and 2 Y at 2.86 and 3.10 Å", "S2": "1 P at 2.05 Å and 3 Ag (1 at 2.54, 1 at 2.66 and 1 at 2.68 Å)", "S3 and S4": "1 P at 2.03 to 2.04 Å, 1 Ag at 2.59 to 2.72 Å and 1 Y at 2.77 to 2.84 Å"}, "shortest_distances_of_other_pairs_Å": {"Ag–Y": 3.7}, "lowest_mixture_of_other_formulas": [{"formula": "Ag3PS4", "space_group": "Pmn2_1", "share_of_atoms": 0.571, "formation_energy_eV_per_atom": -0.266, "structure_is_from": "the Materials Project"}, {"formula": "YPS4", "space_group": "I4_1/acd", "share_of_atoms": 0.429, "formation_energy_eV_per_atom": -1.222, "structure_is_from": "the Materials Project"}], "energy_above_that_mixture_meV_per_atom": -3}, "structure": {"cell": {"a": 17.012, "b": 9.281, "c": 9.454, "beta": 123.32}, "sites": [["Ag", "4e", 0, 0.0681, 0.25], ["Ag", "8f", 0.151, 0.1138, 0.7749], ["Y", "4e", 0, 0.4672, 0.25], ["P", "8f", 0.098, 0.2575, 0.0679], ["S", "8f", 0.0419, 0.3224, 0.5803], ["S", "8f", 0.1251, 0.0527, 0.0235], ["S", "8f", 0.1346, 0.2636, 0.3123], ["S", "8f", 0.1684, 0.4057, 0.0195]], "relaxed_in": "r²SCAN", "before_relaxation": {"source": "a calculated one from the Materials Project", "space_group": "C2/c", "cell": {"a": 17.224, "b": 9.343, "c": 9.491, "beta": 123.43}, "sites": [["Ag", "4e", 0, 0.07, 0.25], ["Ag", "8f", 0.1526, 0.1169, 0.7747], ["Y", "4e", 0, 0.4653, 0.25], ["P", "8f", 0.0977, 0.2579, 0.0678], ["S", "8f", 0.0413, 0.324, 0.579], ["S", "8f", 0.1251, 0.0538, 0.0226], ["S", "8f", 0.1345, 0.264, 0.3131], ["S", "8f", 0.1673, 0.4063, 0.0191]]}}, "notes_on_the_results": {"notes": ["Through its 4 S, Ag1 shares an edge with 1 Y, and corners with 4 Ag (Ag–S–Ag 69 to 107°) and 4 P. Through its 4 S, Ag2 shares corners with 4 Ag (Ag–S–Ag 69 to 152°), 3 Y and 4 P. Through its 8 S, Y shares edges with 1 Ag, 2 Y and 4 P, and corners with 6 Ag. Through its 4 S, P shares edges with 2 Y, and corners with 6 Ag.", "The formation energy is relative to fcc Ag, hcp Y (ferromagnetic in r²SCAN, unlike the real metal; the moments lower that metal by about 40 meV per Y atom), black P (measured enthalpies usually start from red P or else from white P, which lies higher) and orthorhombic S₈.", "The relaxed crystal is itself among the listed phases, one from the Materials Project, and the Materials Project or the COD lists a sample in its space group.", "No moments survive from a start with parallel spins.", "The band gap is indirect, from the zone-boundary point k = (0.5, 0.5, −0.5) to a point near k = (0.7, 0, −0.44). The least direct gap lies at a point near k = (0.67, 0, −0.47). Here k is in the reciprocal axes of the conventional cell."]}, "run_times": {"relaxation_and_ground_state": ["r²SCAN single point, 2 runs (28 atoms): 11 s (16 k-points, spin-polarised) and 23 s (72 k-points) on 16 vCPUs.", "r²SCAN relaxation (28 atoms, 16 k-points, 6 steps): 13 s on 16 vCPUs (AMD EPYC).", "r²SCAN single point with band energies, 3 runs (28 atoms, 16 k-points): from 9 s (bands at 22 k-points) to 22 s (bands at 66 k-points) on 16 vCPUs (AMD EPYC), summing to 51 s.", "Together these used 26 vCPU-minutes."]}}